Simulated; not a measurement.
{"formula": "Fe2TiO4", "space_group": "Imma", "property": "the elastic constants, and the bulk, shear and Young's moduli", "method": {"name": "small strains, starting from the crystal as relaxed in PBE", "program": "our DFT code", "run_in": "PBE", "as_run": ["Our DFT code strained the relaxed crystal, in PBE."], "by_quantity": ["elastic constant C₁₁, elastic constant C₁₂, elastic constant C₁₃, elastic constant C₃₃, elastic constant C₄₄, elastic constant C₆₆: PBE; in the model cell's axes, which needn't be the real crystal's"], "in_general": "The cell is strained slightly along each independent direction, its atoms are relaxed, and the elastic constants are read from the stresses, in the ground state's own method and magnetic order. The moduli are Hill's means for a dense polycrystal at 0 K. They say how a perfect crystal gives at first, and nothing of when it yields or breaks. Our DFT code, VASP or ABINIT gives the forces and stresses, and our own scripts fit the constants to them. Outside our DFT code they also relax the atoms, and they correct VASP's stress for its cutoff.", "caveats": ["The ground state's runs didn't search the filling of the open d or f shell, so a state of lower energy, perhaps with a gap, may have been missed.", "The real crystal is a cubic inverse spinel, with Ti and Fe mixed on the octahedral sites. This is an ordered model of it, in Imma, whose a and b axes lie at 45° to the cube's."]}, "notes": ["Our DFT code strained the relaxed crystal, in PBE."], "values": {"bulk_modulus_in_GPa": 160, "shear_modulus_in_GPa": 42, "Young's_modulus_in_GPa": 117}, "structure": {"cell": {"a": 5.865, "b": 6.025, "c": 8.57}, "sites": [["Fe", "4c", 0.25, 0.25, 0.25], ["Fe", "4e", 0, 0.25, 0.636], ["Ti", "4a", 0, 0, 0], ["O", "8h", 0, 0.0081, 0.2337], ["O", "8i", 0.2326, 0.25, 0.0031]], "relaxed_in": "PBE", "starting_structure": "a guess, made by putting its elements into the structure of NiFe2O4 from the Materials Project"}, "notes_on_the_results": {"notes": ["Elastic constants in GPa (atoms relaxed under strains of about 2%, x along a and y in the plane of a and b): C₁₁ = 204, C₁₂ = 116, C₁₃ = 131, C₂₂ = 277, C₂₃ = 133, C₃₃ = 212, C₄₄ = 39.4, C₅₅ = 49.9, C₆₆ = 27.2.", "A polycrystal, by Hill's mean: bulk modulus 160 GPa, shear modulus 42.3 GPa, Young's modulus 117 GPa, Poisson's ratio 0.38."]}, "run_times": {"this_calculation": ["Our DFT code, PBE relaxation in a fixed cell for the elastic constants, 7 runs (14 atoms, 12×12×12 k-mesh, spin-polarised): from 1.7 min (1 step) to 18 min (5 steps) on 16 vCPUs, summing to 47 min."]}}